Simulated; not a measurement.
{"formula": "Bi2S3", "space_group": "Pnma", "property": "the elastic constants, and the bulk, shear and Young's moduli", "method": {"name": "small strains, starting from the crystal as relaxed in r²SCAN", "program": "VASP 6.6.1", "run_in": "r²SCAN", "as_run": ["VASP strained the relaxed crystal, in r²SCAN."], "by_quantity": ["bulk modulus: r²SCAN, Hill's mean"], "in_general": "The cell is strained slightly along each independent direction, its atoms are relaxed, and the elastic constants are read from the stresses, in the ground state's own method and magnetic order. The moduli are Hill's means for a dense polycrystal at 0 K. They say how a perfect crystal gives at first, and nothing of when it yields or breaks. Our DFT code, VASP or ABINIT gives the forces and stresses, and our own scripts fit the constants to them. Outside our DFT code they also relax the atoms, and they correct VASP's stress for its cutoff."}, "notes": ["VASP strained the relaxed crystal, in r²SCAN."], "caution": "Some of these results are doubtful; see the notes after them.", "values": {"bulk_modulus_in_GPa": 28, "shear_modulus_in_GPa": 13, "Young's_modulus_in_GPa": 34}, "structure": {"cell": {"a": 11.647, "b": 4.001, "c": 11.178}, "sites": [["Bi", "4c", 0.0191, 0.25, 0.1736], ["Bi", "4c", 0.3441, 0.25, 0.9672], ["S", "4c", 0.0475, 0.25, 0.6282], ["S", "4c", 0.2102, 0.25, 0.309], ["S", "4c", 0.3787, 0.25, 0.5565]], "relaxed_in": "r²SCAN", "starting_structure": "a measured one from the Crystallography Open Database"}, "notes_on_the_results": {"notes": ["Elastic constants in GPa (atoms relaxed under strains of about 1%, x along a and y in the plane of a and b): C₁₁ = 28.6, C₁₂ = 15.9, C₁₃ = 13.5, C₂₂ = 89.3, C₂₃ = 23.4, C₃₃ = 58.0, C₄₄ = 29.2, C₅₅ = 20.4, C₆₆ = 2.1.", "A polycrystal, by Hill's mean: bulk modulus 27.7 GPa, shear modulus 12.9 GPa, Young's modulus 33.5 GPa, Poisson's ratio 0.30. The crystal is so anisotropic that the mean is only a rough guide, since Reuss's and Voigt's bounds put the shear modulus between 7.3 and 18.5 GPa."]}, "run_times": {"this_calculation": ["The learned potential PET-OMat, finite-difference Hessian to precondition DFT's relaxation, 7 runs (20 atoms): 10 to 12 s each on 4 vCPUs (AMD EPYC), summing to 82 s.", "VASP, r²SCAN relaxation in a fixed cell for the elastic constants, 7 runs (20 atoms, 40 k-points): from 5.2 min (2 steps) to 13 min (3 steps) on 16 vCPUs, summing to 68 min.", "Together these used 18 vCPU-hours."]}}